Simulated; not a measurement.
{"molecule": "GaH2(hmds)", "what": "The cross section and rate for the ionisation of (bis(trimethylsilyl)amido)dihydridogallium by electrons, with its polarisability, in the gas", "formula": "C6H20GaNSi2", "ligands": {"hmds": "bis(trimethylsilyl)amido"}, "about": "Each species is calculated as one molecule in vacuum, in its lowest form found. Molecules are chosen to fill series, and some have never been made.", "series": ["The ions of MH2(hmds), in the gas", "The ions of Ga(hmds)X2, in the gas", "The ions of GaH2X, in the gas"], "method": {"structure": "The lowest form found of the neutral, a singlet, from starts that the learned potential OrbMol-v2 proposed. It was relaxed in ωB97X-D3(BJ), in PySCF.", "cross_section": "The binary-encounter-Bethe (BEB) model of Kim and Rudd (Phys. Rev. A 50, 3954), a formula with no fitted constant, on the binding and kinetic energies of Hartree–Fock orbitals from PySCF 2.15.1. Those are in def2-TZVP. The level with the largest share (97%) of the orbital that ωB97X-D3(BJ)'s ion lacks is moved to ωB97M-V's vertical ionisation energy, as is any that lies above that, and the others keep Hartree–Fock's energies, which are often too deep. The rates depend strongly on those levels, so they're rougher than the peak. It's the total over all the ions that a collision gives, but leaves out excitation followed by autoionisation. Orbitals of like energies are listed together. Atoms beyond Ne have that basis uncontracted, and SBKJC core potentials, after Huo and Kim (Chem. Phys. Lett. 319, 576). Ionisation from those cores is left out.", "on_G₀W₀'s_levels": "The same sum, on ωB97X-D3(BJ)'s orbitals in that basis, with their binding energies from PySCF's G₀W₀ (density-fitted, by analytic continuation), and with no level moved. Each estimates a band of the photoelectron spectrum, without spin–orbit coupling, though beyond about 20 eV a real band often breaks up into satellites. Levels that DFT puts deeper than 40 eV only keep DFT's energies, and are marked so. A level's make-up is Löwdin's, in the free atoms' orbitals.", "dipole_and_polarisability": "ωB97M-V without its VV10 term, in PySCF, with all electrons in x2c-TZVPPall and diffuse functions. The polarisability is the electronic part alone, from the dipole in small static fields."}, "checks_against_measurements": ["On 13 measured peak cross sections of main-group molecules (etchants, CO2 and halides of Si, Ga, Ge and Sn), BEB on Hartree–Fock's levels is off by a mean of 1.54 Å² (20.6%), and it misses the limits that were set beforehand (20% in values, 50% in their differences, and 85% of those with the right sign). Its mean signed error is -9.8%, and its largest is 3.71 Å². Its differences between related molecules are 38% off, and 10 of the 11 that are clearly not zero have the right sign. On those 13, BEB on G₀W₀'s levels is off by 22.7%, and misses the limits too. On 7 more (alcohols, oxides of nitrogen and C2H2), which are too few to judge, the two are off by 12.5% and 20.6%, or 16.1% and 19.5% with a rough value for SiMe4.", "The rates, and the cross sections away from the peak, aren't checked.", "On 240 measured photoelectron bands up to 20 eV, of 50 small closed-shell molecules with no metal (matched in order), G₀W₀ is off by a mean of 0.24 eV (1.6%) and at most 1.0 eV, which passes the limit of 3% that was set beforehand. On 58 measured first bands of closed shells, many with heavy atoms, G₀W₀ is off by a mean of 0.15 eV (1.3%) and at most 0.5 eV, which passes the limit of 3% that was set beforehand. Radicals' aren't checked.", "On 16 measured polarisabilities (of hydrides, halides, three metallocenes and OsO4), ωB97M-V is off by a mean of 0.31 Å³ (3.6%), which passes the limit of 6% that was set beforehand, as do its trends. It had no case like this one, so this counts as unchecked."], "vertical_ionisation_energy_eV": {"ωB97M-V": 8.82, "PBE0-D3(BJ)": 8.49, "r²SCAN-D4": 8.33, "B2GP-PLYP-D3(BJ)": 8.87}, "Hartree–Fock_orbitals_[binding_eV,kinetic_eV,electrons]": [[10.1, 37.8, 2, "moved to the ionisation energy"], [11.1, 34.4, 2], [11.5, 27.9, 6], [12.6, 29.7, 2], [13.0, 31.6, 4], [14.3, 26.7, 8], [14.6, 25.5, 4], [15.1, 24.2, 8], [15.5, 22.9, 4], [16.0, 22.2, 2], [17.3, 24.4, 2], [18.0, 25.2, 2], [24.9, 33.0, 8], [25.9, 34.1, 2], [26.1, 28.6, 2], [29.3, 85.2, 2], [31.8, 349.4, 8], [32.2, 311.2, 2], [123.0, 166.8, 6], [179.0, 88.6, 2], [304.6, 435.9, 12], [422.1, 601.9, 2]], "BEB_cross_section_Å²": {"10 eV": 0.192, "12 eV": 0.757, "15 eV": 3.11, "20 eV": 9.95, "30 eV": 19.5, "50 eV": 27.2, "70 eV": 28.7, "100 eV": 27.8, "200 eV": 21.9, "500 eV": 12.9, "1000 eV": 7.85}, "its_peak": {"eV": 72, "Å²": 28.7}, "BEB_rate_coefficient_for_Maxwellian_electrons_m³_per_s": {"kT = 2 eV": {"value": 5.6e-16, "with_the_methods'_highest_and_lowest_ionisation_energies": [5.5e-16, 6.5e-16]}, "kT = 3 eV": {"value": 4.9e-15, "with_the_methods'_highest_and_lowest_ionisation_energies": [4.9e-15, 5.3e-15]}, "kT = 5 eV": {"value": 3.5e-14, "with_the_methods'_highest_and_lowest_ionisation_energies": [3.5e-14, 3.6e-14]}, "kT = 10 eV": {"value": 1.9e-13, "with_the_methods'_highest_and_lowest_ionisation_energies": [1.9e-13, 2e-13]}}, "on_G₀W₀'s_levels": {"G₀W₀_levels_[binding_eV,kinetic_eV,electrons,make-up]": [[9.2, 39.6, 2, "51% N 2p, 31% C 2p"], [10.3, 36.1, 2, "51% C 2p, 20% N 2p"], [10.7, 30.5, 4, "58% C 2p"], [10.8, 27.3, 2, "42% H 1s, 25% C 2p"], [11.5, 30.4, 2, "42% C 2p, 27% N 2p"], [11.9, 32.8, 2, "28% N 2p, 27% C 2p"], [11.9, 33.0, 2, "37% C 2p, 30% N 2p"], [13.4, 27.3, 8, "58% C 2p, 38% H 1s"], [13.7, 26.1, 4, "57% C 2p, 38% H 1s"], [14.2, 24.8, 8, "56% C 2p, 33% H 1s"], [14.5, 23.5, 4, "54% C 2p, 30% H 1s"], [14.9, 22.4, 2, "55% C 2p, 25% H 1s"], [15.8, 25.3, 2, "26% Ga 4s, 26% N 2p"], [16.3, 25.7, 2, "32% N 2p, 30% C 2p"], [21.9, 33.9, 8, "52% C 2s, 38% H 1s"], [22.5, 44.4, 2, "43% C 2s, 30% H 1s"], [22.8, 29.1, 2, "47% C 2s, 31% H 1s"], [24.7, 226.1, 2, "57% Ga 3d"], [26.0, 161.0, 2, "40% Ga 3d, 36% N 2s"], [26.0, 350.1, 8, "99% Ga 3d"], [105.2, 165.6, 6, "100% Ga 3p", "DFT's"], [156.0, 87.9, 2, "99% Ga 3s", "DFT's"], [278.7, 435.5, 12, "99% C 1s", "DFT's"], [391.1, 601.4, 2, "100% N 1s", "DFT's"]], "BEB_cross_section_Å²": {"10 eV": 0.119, "12 eV": 1.11, "15 eV": 4.57, "20 eV": 12.4, "30 eV": 23.0, "50 eV": 30.9, "70 eV": 32.2, "100 eV": 31.0, "200 eV": 24.2, "500 eV": 14.2, "1000 eV": 8.63}, "its_peak": {"eV": 70, "Å²": 32.2}, "BEB_rate_coefficient_for_Maxwellian_electrons_m³_per_s": {"kT = 2 eV": 7.3e-16, "kT = 3 eV": 6.4e-15, "kT = 5 eV": 4.3e-14, "kT = 10 eV": 2.3e-13}, "agreement": "Its first level, at 9.16 eV, is 4% above ωB97M-V's vertical ionisation energy. Its peak is 12% above that on Hartree–Fock's levels, and its rate at kT = 3 eV is 30% above theirs."}, "in_ωB97M-V": {"dipole_moment_D": 0.21, "mean_polarisability_Å³": 23.5}, "atoms_in_ωB97X-D3(BJ)_Å": "Ga 0.000 0.000 0.000; H 1.195 0.079 -0.999; H -1.442 0.462 -0.391; C 2.603 -2.055 0.488; Si 1.664 -1.624 2.052; C 1.148 -3.251 2.831; C 2.858 -0.733 3.187; N 0.265 -0.653 1.697; Si -1.018 -0.418 2.852; C -2.288 -1.787 2.707; C -0.365 -0.363 4.609; C -1.875 1.225 2.563; H 3.072 -1.177 0.019; H 3.406 -2.764 0.751; H 1.966 -2.542 -0.267; H 0.509 -3.823 2.140; H 2.040 -3.861 3.047; H 0.596 -3.125 3.774; H 3.770 -1.336 3.329; H 2.428 -0.533 4.178; H 3.159 0.232 2.747; H -3.121 -1.632 3.413; H -1.843 -2.772 2.916; H -2.710 -1.815 1.689; H -1.217 -0.234 5.296; H 0.310 0.496 4.751; H 0.171 -1.273 4.913; H -1.148 2.052 2.519; H -2.559 1.430 3.403; H -2.468 1.240 1.638", "run_times": ["ωB97X-D3(BJ) relaxations of a neutral species, with its vibrations, and its single points in four functionals and with spin–orbit coupling, and its ions at that structure, its Hartree–Fock orbitals and its dipole in small fields, in PySCF (30 atoms): 1,859 s on 16 vCPUs (Intel Xeon).", "ωB97X-D3(BJ) single points of a neutral and its cation, with the neutral's Hartree–Fock orbitals and G0W0 levels, in PySCF (30 atoms): 536 s on 16 vCPUs (AMD EPYC)."]}